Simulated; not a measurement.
{"formula": "Ca4AuSn8", "space_group": "Pmm2", "property": "electric field gradients and quadrupole couplings", "method": {"name": "r²SCAN", "program": "dft", "known_error": "These runs use's own PAW data, which differ from the ground state's."}, "notes": ["The gradients are for atoms at rest. Vzz is the tensor's principal value of largest size. A coupling is the size of eQVzz/h, for the isotope's tabulated quadrupole moment Q (Stone, IAEA, INDC(NDS)-0833, 2021). A site's number counts its element's sites in the structure's order.", "Spin–orbit coupling is left out, which can move the gradients at and beside Au and Sn. In our tests it moved some heavy elements' by next to nothing, and Bi's in Bi₂Se₃ by over half.", "The remaining notes are on the crystal's structure and ground state.", "r²SCAN puts grey tin, the reference for Sn, about 0.1 eV per atom too far below white tin, the metal (against the real difference in Mehl et al., arXiv:2010.07168). So a metal's formation energy can be about 0.1 eV too high for each Sn atom, as our fit to measured intermetallics also finds, with a wide scatter. That changes its energy above the hull only where elemental Sn is a competing phase."], "caution": "Some of these results are doubtful; see the notes after them.", "values": {"sites": {"Ca1": {"Vzz_1e21_V_per_m2": -0.76, "asymmetry": 0.92, "isotope": "43Ca", "quadrupole_coupling_size_MHz": 0.751, "highest_NQR_line_MHz": 0.146}, "Ca2": {"Vzz_1e21_V_per_m2": null}, "Ca3": {"Vzz_1e21_V_per_m2": -0.57, "asymmetry": 0.38, "isotope": "43Ca", "quadrupole_coupling_size_MHz": 0.558, "highest_NQR_line_MHz": 0.118}, "Ca4": {"Vzz_1e21_V_per_m2": 0.95, "asymmetry": 0.44, "isotope": "43Ca", "quadrupole_coupling_size_MHz": 0.94, "highest_NQR_line_MHz": 0.197}, "Au": {"Vzz_1e21_V_per_m2": -3.34, "asymmetry": 0.26, "Vzz_axis": "along c (towards a neighbouring Sn)", "isotope": "197Au", "quadrupole_coupling_size_MHz": 44.2, "highest_NQR_line_MHz": 22.3}, "Sn1": {"Vzz_1e21_V_per_m2": -6.88, "asymmetry": 0.28}, "Sn2": {"Vzz_1e21_V_per_m2": 8.83, "asymmetry": 0.85}, "Sn3": {"Vzz_1e21_V_per_m2": 16.5, "asymmetry": 0.41}, "Sn4": {"Vzz_1e21_V_per_m2": -13.8, "asymmetry": 0.35}, "Sn5": {"Vzz_1e21_V_per_m2": 15.6, "asymmetry": 0.68}, "Sn6": {"Vzz_1e21_V_per_m2": -14.3, "asymmetry": 0.72}, "Sn7": {"Vzz_1e21_V_per_m2": -15.5, "asymmetry": 0.86}, "Sn8": {"Vzz_1e21_V_per_m2": null}}}, "structure": {"cell": {"a": 4.437, "b": 4.564, "c": 17.742}, "sites": [["Ca", "1a", 0, 0, 0], ["Ca", "1b", 0, 0.5, 0.4781], ["Ca", "1c", 0.5, 0, 0.1926], ["Ca", "1d", 0.5, 0.5, 0.6916], ["Au", "1a", 0, 0, 0.7575], ["Sn", "1a", 0, 0, 0.3332], ["Sn", "1a", 0, 0, 0.6082], ["Sn", "1b", 0, 0.5, 0.1578], ["Sn", "1b", 0, 0.5, 0.8551], ["Sn", "1c", 0.5, 0, 0.5005], ["Sn", "1c", 0.5, 0, 0.8569], ["Sn", "1d", 0.5, 0.5, 0.0506], ["Sn", "1d", 0.5, 0.5, 0.3389]], "relaxed_in": "r²SCAN", "starting_structure": "a calculated one from the Alexandria database"}, "ground_state": {"method": "r²SCAN", "program": "dft", "energy_above_hull_meV_per_atom": 117, "magnetic_order": "none"}, "notes_on_the_results": {"notes": ["In 10²¹ V/m², Vzz comes out as +0.14 (asymmetry 0.92) at Ca2 and +2.2 (asymmetry 0.06) at Sn8. That isn't given as a value, since it changes much with the k-points.", "At Au, a coarser mesh of k-points changes the gradient by 19%.", "By Löwdin's projections in the DFT code, Au's d orbitals hold 9.64 electrons, and dxy + dx²−y² − (dxz + dyz)/2 − dz² is 0.00, with z along the axis of Vzz. These counts move charge from anions to cations, so they compare only between sites with like neighbours, and to about 0.03 electron. A positive imbalance makes Vzz more positive, but uneven p orbitals, which aren't counted, often outweigh it.", "The gradient at Au is less sure than the known error says. Those of linear gold(I) were 11 to 38% too small, and those of square-planar gold(III) up to 1.9 mm/s off, most of all where the measured one is near zero.", "At Ca1, Ca3, Ca4, Sn1, Sn2, Sn3, Sn4, Sn5, Sn6 and Sn7, a coarser mesh of k-points may change the gradient by up to a quarter, or by 0.04 × 10²¹ V/m² where it is small.", "Where the asymmetry is near 1, Vzz's sign and axis say little."]}, "run_times": {"this_property": ["r²SCAN single point with electric field gradients (13 atoms, 504 k-points): 3.4 min on 4 vCPUs (Intel Xeon).", "r²SCAN single point with electric field gradients on a coarser k-mesh as a check (13 atoms, 256 k-points): 2.4 min on 4 vCPUs (Intel Xeon).", "r²SCAN single point (13 atoms, 256 k-points): 25 s on 16 vCPUs (AMD EPYC).", "Together these used 30 vCPU-minutes."]}}